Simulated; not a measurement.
{"formula": "BiCrO4", "space_group": "P2/c", "property": "Bader charges", "method": {"name": "r²SCAN+U+rVV10 (U = 1 eV on Cr), with Bader's analysis of the density", "program": "our DFT code", "known_error": "In our tests on over 100 crystals, our DFT code's and VASP's mean charges of an element differed by 0.01 e in the median, and by about 0.3 e at most, in perchlorates, where our DFT code's match a calculation with all the electrons."}, "notes": ["Sites are numbered by element in the order of the structure's list, and are given only where an element's atoms differ by 0.05 e or more.", "A Bader charge is not an oxidation state: in a salt it's usually smaller, and in an alloy it also counts how the atoms share the space.", "Our own script averages the atoms' charges, and gives any maximum of the density on a bond between two like atoms of a non-metal or metalloid to those atoms.", "Electrons between the atoms, as in an electride, count as an atom's unless the density has a maximum there.", "The values leave out spin–orbit coupling.", "The remaining notes are on the crystal's structure and ground state.", "r²SCAN+U+rVV10 can choose the wrong magnetic order, or give one to a crystal that really has none."], "caution": "The crystal's structure or ground state is in some doubt; see the notes after the results.", "values": {"mean_charges_e": {"Bi": 2.12, "Cr": 2.1, "O": -1.05}, "charges_of_unlike_sites_e": {"Cr1": 2.18, "Cr2": 2.01, "O1": -0.99, "O2": -1.16, "O3": -0.91, "O4": -1.16}, "mean_basin_volumes_Å3": {"Bi": 16.9, "Cr": 7.9, "O": 15.4}}, "structure": {"cell": {"a": 5.94, "b": 10.721, "c": 5.922, "beta": 113.45}, "sites": [["Bi", "2e", 0, 0.1063, 0.25], ["Bi", "2f", 0.5, 0.3463, 0.25], ["Cr", "2e", 0, 0.6232, 0.25], ["Cr", "2f", 0.5, 0.8755, 0.25], ["O", "4g", 0.086, 0.2896, 0.0039], ["O", "4g", 0.2251, 0.0381, 0.6587], ["O", "4g", 0.2408, 0.4607, 0.7899], ["O", "4g", 0.4191, 0.2096, 0.4736]], "relaxed_in": "r²SCAN+U+rVV10 (U = 1 eV on Cr)", "starting_structure": "a calculated one from the Alexandria database"}, "ground_state": {"method": "r²SCAN+U+rVV10", "program": "our DFT code", "energy_above_hull_meV_per_atom": 59, "magnetic_order": "ferromagnetic", "kind_of_order_is_decided_in_this_method": false}, "notes_on_the_results": {"notes": ["The remaining notes are on the crystal's structure and ground state.", "Another structure of this formula, one built by analogy with a form of BiVO₄, in space group I4_1/a, lies 7 meV per atom below the crystal.", "The magnetic order is undecided, since the lowest states are too close to rank with confidence.", "The gap depends on the order: in r²SCAN+U+rVV10 and on the same k-points, another state, with opposed spins and no net moment, has a gap of 0.51 eV.", "The crystal comes out as a metal with its U, which suits insulators: a U favours moments, and an order of charges or orbitals that would open a gap can be missed."]}, "run_times": {"this_property": ["Our DFT code, r²SCAN+U+rVV10 single point with Bader charges (24 atoms, 288 k-points, spin-polarised): 88 s on 16 vCPUs (AMD EPYC)."]}}